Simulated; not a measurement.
{"step": "C2* → 2 C*", "face": "Ir(100)", "about": "Part of a network of reactions for the thermal atomic layer deposition of Ir on itself. The slab was cut from the crystal at rev-vdW-DF2's lattice (a = 3.859 Å), and is 7.7 Å thick, with its lowest 60% of atoms held. In rev-vdW-DF2 its surface energy is 22% above that of the lowest face that was tried, (111). In rev-vdW-DF2's tests of this slab with Cl, CO and an adatom, a finer k-mesh than the energies' moved an energy of adsorption by up to 0.009 eV (0.5%), a wider cell (where the site was the same) by 0.02 eV (0.9%), and more held layers by 0.06 eV (3.3%), where the percentages are of those energies' mean size. This face is as it was cut. A real clean Ir(100) takes on a denser, nearly hexagonal top layer, which many adsorbates undo, and which wasn't calculated.", "method": "Plane-wave PAW DFT in our DFT code. rev-vdW-DF2 made the structures and vibrations, from starts that learned potentials proposed, and r²SCAN+rVV10, optB88-vdW and RPBE are single points on those structures. optB88-vdW is close kin to rev-vdW-DF2, so their agreement shows little, and RPBE has no dispersion, so it binds large fragments too weakly. A star marks what is adsorbed. Each fragment is alone in its cell on a clean face, where a film that grows is crowded and rough. Energies are electronic, with no zero-point energy unless they say so. The slab is Ir80, with its lowest 48 atoms held, in a cell of 1.19 nm² by 22.5 Å, with a dipole correction. Its k-mesh is 2×2 shifted for structures and 3×3 shifted for energies, which are extrapolated from a Gaussian smearing of 0.2 eV. Each energy had a search for lower electronic states. rev-vdW-DF2's also tested for a magnet, and the other methods have spin only where it found one. Wavenumbers are with the slab held still, so by the reduced mass the stretch of a bond to one of its atoms is too low, by up to about half where that atom is much the lighter. Reactants and products are each at their lowest found, and apart, from runs that aren't among those timed here. Atoms count as bonded within 1.22 times the sum of their covalent radii plus 0.1 Å, and hollows of different stacking aren't told apart.", "search": "The learned potential PET-MAD began 18 scans and 40 guesses with the bonds half made, and refined the lowest, which it also tried at 24 other places. Another learned potential climbed from 32 copies of the lowest tops. DFT tried 3 of the lowest paths, and a lower one may exist. Moves between sites and conformers are taken to be faster than the step. One calculator jumped between all these structures, which is the likely cause of any warning on its trajectory's energy.", "known_errors": ["Against 15 barriers of small molecules on Ru, Rh, Ir and NiAl, derived from measurements (three are those of functionals that match molecular beams, one of them RPBE), the mean absolute error was 0.41 eV (46% of the mean size) in rev-vdW-DF2, 0.50 (55%) in r²SCAN+rVV10, 0.35 (39%) in optB88-vdW and 0.16 (18%) in RPBE. On average rev-vdW-DF2 put the 7 from the gas 0.56 eV (77%) too low, the 5 splittings on the surface 0.29 eV (31%) too low and the 3 recombinations 0.28 eV (22%) too high. In rev-vdW-DF2, 29 differences between them of over 0.2 eV (0.87 on average) were 58% off, and 86% had the right sign. So rev-vdW-DF2 missed our pass mark (0.2 eV and 25%, with differences under 50% off and 85% right in sign). RPBE met it. Trends between faces are barely tested. No measured case had a halogen, a precursor or a large ligand, or was on Mo or a silicide.", "No measured case had B, Si, P, a bare cluster or a C–C scission, and the error in an energy of formation grows with each atom.", "A random 162 steps were searched again on PET-MAD alone, about three times as hard and from another seed. In rev-vdW-DF2 its top was over 0.1 eV lower (about 14% of a typical barrier) in 24, and that much higher in 11. Only 10 of the lower ones were converged saddles that lead to the products, and those were at most 0.5 eV lower.", "As a test of the program alone, VASP made r²SCAN+rVV10 single points on the same structures for 1099 steps of smaller fragments without spin. Its barriers differed from our DFT code's by a mean 0.004 eV (0.6% of their mean size), and by at most 0.03."], "outcome": "The top is a saddle that was converged on DFT's forces, with a negative curvature along its mode. DFT relaxations from its two sides gave the structures before and after it. Those could stop at 0.05 eV/Å, so either may be a shelf and no true minimum.", "top_above_the_reactants_eV": {"rev-vdW-DF2": 1.16, "r²SCAN+rVV10": 1.13, "optB88-vdW": 1.14, "RPBE": 1.15, "range": "0.03 eV, 3% of their mean size (0.03 eV without RPBE)"}, "reaction_energy_eV": {"rev-vdW-DF2": -1.23, "r²SCAN+rVV10": -1.4, "optB88-vdW": -1.07, "RPBE": -1.23, "range": "0.33 eV, 27% of their mean size (0.33 eV without RPBE)", "signs": "agree"}, "rates": {"about": "By transition-state theory, at kT/h over the highest in free energy of the top and the two sides, with no tunnelling, diffusion or count of equivalent paths. Where two fragments meet, a constant is per site, and is to be multiplied by both coverages. The adsorbate's atoms vibrate harmonically on a rigid slab, with imaginary modes and those under 50 cm⁻¹ raised to that, which understates the entropy of what is loosely bound.", "°C": [200, 300, 400], "forward": {"rev-vdW-DF2_zero_point_change_to_the_top_eV": -0.05, "rev-vdW-DF2_prefactor_over_the_top_at_300_°C_per_s": "9.2e+12", "log10_rate_constant_per_s": {"rev-vdW-DF2": [1.0, 3.2, 4.6], "r²SCAN+rVV10": [1.4, 3.5, 4.9], "optB88-vdW": [1.2, 3.3, 4.8], "RPBE": [1.2, 3.3, 4.8], "range": [0.4, 0.3, 0.3], "range_without_RPBE": [0.4, 0.3, 0.3]}}, "backward": {"rev-vdW-DF2_zero_point_change_to_the_top_eV": 0.0, "rev-vdW-DF2_prefactor_over_the_top_at_300_°C_per_s": "8.2e+12", "log10_rate_constant_per_s": {"rev-vdW-DF2": [-12.5, -8.1, -4.9], "r²SCAN+rVV10": [-14.0, -9.2, -5.9], "optB88-vdW": [-10.7, -6.5, -3.6], "RPBE": [-12.3, -7.9, -4.8], "range": [3.3, 2.7, 2.3], "range_without_RPBE": [3.3, 2.7, 2.3]}}}, "in_rev-vdW-DF2": {"apart": {"C2*": "C to 2 Ir (×2)", "C*": "C to 4 Ir"}, "along_the_path": {"before": {"eV_against_the_top_on_the_structures_mesh": -1.17, "parting_C1–C2_Å": 1.39, "bonded": "C to 2 Ir (×2)"}, "top": {"eV_against_the_top_on_the_structures_mesh": 0.0, "parting_C1–C2_Å": 2.08, "bonded": "C to 2 Ir (×2)"}, "after": {"eV_against_the_top_on_the_structures_mesh": -2.36, "parting_C1–C2_Å": 5.45, "bonded": "C to 4 Ir (×2)"}}, "at_the_top": {"bonds_to_the_slab_Å": {"C1–Ir(s)": [1.87, 1.87], "C2–Ir(s)": [1.87, 1.87]}, "bader_charge_e": -0.66, "bader_charges_e": {"C1": -0.33, "C2": -0.33}, "work_function_eV": {"clean": 5.81, "with_it": 5.89}, "d_band_centre_of_the_bonded_atoms_when_clean_eV": -2.02, "largest_move_of_a_slab_atom_Å": 0.19, "wavenumbers_cm-1": "463i 162 572 596 614 615", "structure_Å": "C1 0.00 0.00 1.25; C2 0.00 -2.08 1.25; Ir(s) -1.47 0.37 0.15; Ir(s) 1.47 0.37 0.15; Ir(s) -1.47 -2.46 0.15; Ir(s) 1.47 -2.46 0.15"}}, "run_times": ["a search for a fragment's poses with the learned potential PET-MAD (82 atoms): 154 s on 16 vCPUs (Intel Xeon).", "a search for a step's saddles with the learned potential PET-MAD (82 atoms): 718 s on 16 vCPUs (Intel Xeon).", "rev-vdW-DF2 search for a saddle and its ends in our DFT code, with the learned potential PET-MAD choosing the steps, 2 runs (82 atoms): 790 to 874 s each on 16 vCPUs (Intel Xeon).", "rev-vdW-DF2 relaxation of a slab in our DFT code (80 atoms): 58 s on 16 vCPUs (Intel Xeon).", "rev-vdW-DF2 single point on a slab in our DFT code, with a search for lower electronic states, 3 runs (80 to 82 atoms): 42 to 466 s each on 16 vCPUs (AMD EPYC, Intel Xeon).", "r²SCAN+rVV10 single point on a slab in our DFT code, with a search for lower electronic states, 2 runs (80 to 82 atoms): 184 to 213 s each on 16 vCPUs (AMD EPYC).", "optB88-vdW single point on a slab in our DFT code, with a search for lower electronic states, 2 runs (80 to 82 atoms): 62 to 99 s each on 16 vCPUs (AMD EPYC, Intel Xeon).", "RPBE single point on a slab in our DFT code, with a search for lower electronic states, 2 runs (80 to 82 atoms): 84 to 92 s each on 16 vCPUs (AMD EPYC, Intel Xeon).", "searches for saddles and their ends with a learned potential, and not DFT (82 atoms): 11 s on one shared H100.", "rev-vdW-DF2 force constants of an adsorbate by finite differences in our DFT code (82 atoms): 395 s on 16 vCPUs (Intel Xeon)."]}